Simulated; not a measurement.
{"formula": "KTa3O6(TeO3)2", "space_group": "Pbcm", "property": "electric field gradients and quadrupole couplings", "method": {"name": "r²SCAN", "program": "dft", "known_error": "In our tests on 74 crystals, 83 quadrupole couplings of various elements lay typically 10% from the measured ones, and within 25% four times in five, though small ones can be far off."}, "notes": ["The gradients are for atoms at rest. Vzz is the tensor's principal value of largest size. A coupling is the size of eQVzz/h, for the isotope's tabulated quadrupole moment Q (Stone, IAEA, INDC(NDS)-0833, 2021). A site's number counts its element's sites in the structure's order.", "Spin–orbit coupling is left out, which can move the gradients at and beside Ta and Te. In our tests it moved some heavy elements' by next to nothing, and Bi's in Bi₂Se₃ by over half.", "The remaining notes are on the crystal's structure and ground state.", "In a wide-gap oxide of Ti, V, Nb, Ta, Mo or W, the gap in r²SCAN is typically 0 to 15% below the measured edge of absorption, by our tests."], "caution": "Some of these results are doubtful; see the notes after them.", "structure": {"cell": {"a": 3.942, "b": 15.01, "c": 17.519}, "sites": [["K", "4d", 0.2217, 0.0717, 0.25], ["Ta", "4d", 0.2549, 0.794, 0.25], ["Ta", "8e", 0.2518, 0.65, 0.0695], ["Te", "8e", 0.3779, 0.0861, 0.5976], ["O", "4c", 0.7082, 0.25, 0], ["O", "4d", 0.2171, 0.3017, 0.25], ["O", "8e", 0.2181, 0.1451, 0.0673], ["O", "8e", 0.283, 0.5668, 0.5234], ["O", "8e", 0.2886, 0.6033, 0.6737], ["O", "8e", 0.2887, 0.7077, 0.1682], ["O", "8e", 0.297, 0.5314, 0.1295]], "relaxed_in": "r²SCAN", "starting_structure": "a calculated one from the Materials Project"}, "values": {"sites": {"K": {"Vzz_1e21_V_per_m2": 0.98, "asymmetry": 0.99, "isotope": "39K", "quadrupole_coupling_size_MHz": 1.43, "highest_NQR_line_MHz": 0.822}, "Ta1": {"Vzz_1e21_V_per_m2": -9.41, "asymmetry": 0.43, "isotope": "181Ta", "quadrupole_coupling_size_MHz": 721, "highest_NQR_line_MHz": 152}, "Ta2": {"Vzz_1e21_V_per_m2": 17.2, "asymmetry": 0.85, "isotope": "181Ta", "quadrupole_coupling_size_MHz": 1322, "highest_NQR_line_MHz": 262}, "Te": {"Vzz_1e21_V_per_m2": -45.6, "asymmetry": 0.1}, "O1": {"Vzz_1e21_V_per_m2": -3.57, "asymmetry": 0.56, "isotope": "17O", "quadrupole_coupling_size_MHz": 2.21, "highest_NQR_line_MHz": 0.629}, "O2": {"Vzz_1e21_V_per_m2": 0.88, "asymmetry": 0.41, "isotope": "17O", "quadrupole_coupling_size_MHz": 0.542, "highest_NQR_line_MHz": 0.158}, "O3": {"Vzz_1e21_V_per_m2": -1.0, "asymmetry": 0.39, "isotope": "17O", "quadrupole_coupling_size_MHz": 0.622, "highest_NQR_line_MHz": 0.181}, "O4": {"Vzz_1e21_V_per_m2": 10.3, "asymmetry": 0.3, "isotope": "17O", "quadrupole_coupling_size_MHz": 6.35, "highest_NQR_line_MHz": 1.87}, "O5": {"Vzz_1e21_V_per_m2": 9.71, "asymmetry": 0.23, "isotope": "17O", "quadrupole_coupling_size_MHz": 6.01, "highest_NQR_line_MHz": 1.79}, "O6": {"Vzz_1e21_V_per_m2": -2.63, "asymmetry": 0.54, "isotope": "17O", "quadrupole_coupling_size_MHz": 1.63, "highest_NQR_line_MHz": 0.465}, "O7": {"Vzz_1e21_V_per_m2": 11.2, "asymmetry": 0.38, "isotope": "17O", "quadrupole_coupling_size_MHz": 6.91, "highest_NQR_line_MHz": 2.02}}}, "ground_state": {"method": "r²SCAN", "program": "dft", "energy_above_hull_meV_per_atom": 0, "magnetic_order": "none"}, "notes_on_the_results": {"notes": ["Where the asymmetry is near 1, Vzz's sign and axis say little."]}, "run_times": {"this_property": ["r²SCAN single point with electric field gradients (72 atoms, 60 k-points): 28 s on 16 vCPUs (AMD EPYC)."]}}